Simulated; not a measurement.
{"formula": "Tl3Ce3FeSe8", "space_group": "R-3m", "property": "orbital make-up of the electronic states", "method": {"name": "r²SCAN+rVV10, with Löwdin's projections of the states", "program": "our DFT code", "known_error": "In our tests on 61 crystals, our DFT code and VASP agreed within 0.05 eV on a centre and 1 point on a share nine times in ten, but another choice of orbitals often changes a share by 10 to 60% of itself, and typically moves a centre by 0.1 eV, or by 0.3 for an early metal's d and 0.7 for a metal's p."}, "notes": ["Our DFT code projects the states on free atoms' orbitals, made orthogonal by Löwdin's method, and our own script averages over energy, so counts and shares are approximate.", "A shell's centre is the mean energy of the middle 80% of its filled states, over all its element's atoms, and its marks are the means around their 10% and 90% points. Its count includes its share of the bonds, so a formally empty shell has one too.", "Energies are from the Fermi level, and states are counted down to −12 eV, or −17 for Tl 6s, Tl 6p, Ce 5d and Se 4p. A shell may have gaps between its marks, so its centre is a mean and needn't be a level. Weight in a distant band can pull a mark far out, and the centre too.", "Densities of states are of both spins, and are converged to about 5%, except beside narrow peaks and in dips. Those at the Fermi level are averaged over about 0.1 eV, so beside a steep edge they take in its tail.", "Most metals' empty p shells aren't projected on, so their neighbours' counts and shares take in part of that weight.", "The d shell of Ce is wide enough to take in part of the neighbours' states, so its weight in the filled states and at the Fermi level can be too high.", "These states are calculated without spin–orbit coupling, which would split Ce 4f, Se 4p and Tl 6p.", "The remaining notes are on the crystal's structure and ground state.", "r²SCAN leaves the 4f electron of trivalent Ce at the Fermi level, which can make an insulator a metal. A partly filled 4f shell has several states in r²SCAN, and a calculation can end in one that is up to 0.1 eV per atom above the lowest.", "Without a U, r²SCAN+rVV10 can turn an insulating sulfide or selenide with moments into a metal, as r²SCAN did GaV₄S₈ in our tests, though most such metals had no gap in HSE06 either.", "r²SCAN+rVV10 can give a metal moments that are too large, or that the real one lacks, and can choose the wrong order."], "caution": "The crystal's structure or ground state is in some doubt; see the notes after the results.", "values": {"filled_shells": {"Tl 6s": {"electrons_per_atom": 1.9, "centre_eV": -4.71, "lower_mark_eV": -6.0, "upper_mark_eV": -1.2}, "Tl 6p": {"electrons_per_atom": 0.9, "centre_eV": null, "lower_mark_eV": null, "upper_mark_eV": -1.7}, "Ce 5d": {"electrons_per_atom": 1.9, "centre_eV": null, "lower_mark_eV": null, "upper_mark_eV": -1.4}, "Ce 4f": {"electrons_per_atom": 1.1, "centre_eV": -0.5, "lower_mark_eV": -2.0, "upper_mark_eV": 0.0}, "Fe 3d": {"electrons_per_atom": 6.1, "centre_eV": -4.78, "lower_mark_eV": -5.4, "upper_mark_eV": -2.1}, "Se 4p": {"electrons_per_atom": 4.6, "centre_eV": -2.37, "lower_mark_eV": -4.2, "upper_mark_eV": -1.1}}, "states_at_the_fermi_level_per_eV_per_atom": 0.93, "mean_states_per_eV_per_atom_in_ranges_from_the_fermi_level": {"−1.5 to 0 eV": 0.57, "−0.3 to 0 eV": 0.44, "0 to 0.3 eV": 0.22, "0 to 1.5 eV": 1.42}, "shares_at_the_fermi_level_percent": {"Ce 4f": 99}, "states_at_the_fermi_level_per_eV_per_atom_of_its_element": {"Tl 6s": 0.003, "Tl 6p": 0.005, "Ce 5d": 0.009, "Ce 4f": 4.63, "Fe 3d": 0.005, "Se 4p": 0.006}}, "structure": {"cell": {"a": 8.308, "c": 23.066}, "sites": [["Tl", "9d", 0.5, 0, 0.5], ["Ce", "9e", 0.5, 0, 0], ["Fe", "3a", 0, 0, 0], ["Se", "6c", 0, 0, 0.2618], ["Se", "18h", 0.1531, 0.8469, 0.0655]], "relaxed_in": "r²SCAN+rVV10", "starting_structure": "a calculated one from the Alexandria database"}, "ground_state": {"method": "r²SCAN+rVV10", "program": "our DFT code", "energy_above_hull_meV_per_atom": 104, "magnetic_order": "antiferromagnetic", "kind_of_order_is_decided_in_this_method": false}, "notes_on_the_results": {"notes": ["Part of Tl 6p lies far down, among the s bands, which pull its lower mark down to −12.6 eV, and can pull its centre too, which comes out at −4.45 eV, so neither is given as a value.", "Part of Ce 5d lies far down, among the s bands, which pull its lower mark down to −11.6 eV, and can pull its centre too, which comes out at −3.52 eV, so neither is given as a value.", "Within 1.5 eV of the Fermi level the density of states, per eV and atom and averaged over about 0.1 eV, is highest (4.56) at +1.40 eV. Within 1.5 eV of the Fermi level it is lowest (0.015) at −0.30 eV.", "The remaining notes are on the crystal's structure and ground state.", "The magnetic order is undecided, since the lowest states are too close to rank with confidence.", "The ground state's Fermi level lies less than 0.1 eV below a gap of about 0.3 eV, with 2 holes between them for every 30 atoms."]}, "run_times": {"this_property": ["Our DFT code, r²SCAN+rVV10 single point with density of states (30 atoms, 5×5×5 k-mesh, 10×10×10 k-mesh for the density of states, spin-polarised): 14 min on 16 vCPUs (Intel Xeon)."]}}